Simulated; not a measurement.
{"material": "amorphous Hf₀.₇Nb₀.₃O₂.₁₅ on GaN", "family": "amorphous insulators on GaN and silicon carbide", "design": {"channel": "GaN", "host": "Hf", "guest": "Nb", "share": 0.3, "nitrogen": 0}, "what": "one periodic stack of amorphous Hf₀.₇Nb₀.₃O₂.₁₅ and GaN(0001), with two interfaces", "formula": "Ga120Hf23Nb10H18N120O80", "method": "Quenched from the melt with the learned potential PET-MAD, and partly relaxed in r²SCAN with the channel's inner planes held. The barriers use this stack's line-up, HSE06 edges for the channel, and dielectric-dependent PBE0 edges for the vibrating glass. The channel is two mirrored halves, whose backs are capped with hydrogen and face each other across a gap.", "check_against_measurements": {"summary": "Barriers for holes were compared with 18 photoemission values from three groups, mostly of simple oxides on GaN. A change of insulator within one group's values was 0.63 eV off, against 1.03 eV for predicting no change, but among the metal oxides alone it was hardly better than predicting no change. Barriers for electrons failed the same check (1.6 eV off, no better than no change), and oxynitrides, the interface's own dipole and the other properties are unchecked.", "properties": {"barrier for holes": {"bar": "missed, with an error in a change of 0.63 eV, where 0.5 was allowed and predicting no change gives 1.03", "least_change_taken_as_resolved": "0.65 eV"}}, "failed": {"barrier for electrons": "an error in a change of 1.63 eV, against a bar of 0.50 and 1.60 for predicting no change"}}, "known_limit": "Against 12 measured cases on GaN and SiC, ten of this method's conduction edges were within about 0.8 eV, as often high as low. MgO's was about 3 eV too low, and that of an oxide of Al and Ti 1.5 eV too high. So a change in the barrier for electrons between insulators was no better than predicting none.", "caveats": ["By our own rule, a cell is partly crystallised if its cations' strongest Bragg peak is over half a perfect crystal's. Glassy ones have 0.15 to 0.4 of it, and some lie between.", "The hybrid's gaps of these glasses can miss those of real films by about 2 eV either way. Silica's is 9.9 eV against a measured 8.9 (Afanas'ev and Stesmans, 2000), and MgO's barriers on GaN are 2.3 eV for holes and 0.1 for electrons, against a measured 1.2 and 2.8 (Supardan and colleagues, 2019)."], "against_photoemission": "This very pair wasn't compared. In the check's HfO₂ on GaN, the barrier for holes is 0.31 eV above the median of 2 series of measurements (whose values span 1.3 eV). This design may miss by another amount.", "quench_ps": 13.8, "partly_crystallised": false, "strongest_bragg_peak_of_the_cations": 0.262, "barriers_ev": {"electrons": 1.685, "holes": 0.735}, "r2scan_gap_at_one_k_point_ev": 2.096, "largest_force_left_ev_angstrom": 0.062, "structure_from_learned_potential": {"lattice_angstrom": [[9.567, 5.524, 0.0], [-9.567, 5.524, 0.0], [0.0, 0.0, 46.885]], "sites_fractional": [["Ga", 0.0028, 0.5025, 0.6009], ["Ga", 0.1708, 0.8325, 0.601], ["Ga", 0.9952, 0.9964, 0.5916], ["Ga", 0.1649, 0.335, 0.5916], ["Ga", 0.3356, 0.6686, 0.5973], ["Ga", 0.334, 0.1692, 0.5981], ["Ga", 0.5036, 0.5023, 0.5948], ["Ga", 0.6651, 0.8327, 0.5971], ["Ga", 0.5014, 0.9996, 0.6007], ["Ga", 0.6638, 0.3328, 0.5994], ["Ga", 0.8295, 0.6649, 0.5994], ["Ga", 0.8311, 0.1658, 0.6001], ["N", 0.1665, 0.6668, 0.5842], ["N", 0.3341, 0.0025, 0.5863], ["N", 0.1637, 0.1653, 0.5847], ["N", 0.3332, 0.4985, 0.5836], ["N", 0.5009, 0.8347, 0.5839], ["N", 0.4991, 0.3323, 0.5835], ["N", 0.669, 0.6697, 0.583], ["N", 0.8317, 0.0001, 0.5837], ["N", 0.6671, 0.1689, 0.5855], ["N", 0.8336, 0.4995, 0.5865], ["N", 0.0012, 0.8316, 0.5861], ["N", 0.997, 0.3327, 0.5852], ["Ga", 0.1662, 0.6665, 0.5434], ["Ga", 0.3339, 0.9994, 0.5441], ["Ga", 0.1679, 0.1666, 0.5416], ["Ga", 0.3347, 0.5018, 0.5418], ["Ga", 0.5001, 0.8342, 0.5429], ["Ga", 0.5008, 0.3329, 0.5425], ["Ga", 0.6679, 0.6679, 0.5423], ["Ga", 0.8313, 0.0002, 0.5421], ["Ga", 0.6659, 0.1667, 0.5439], ["Ga", 0.8333, 0.4994, 0.5441], ["Ga", 0.0005, 0.8307, 0.543], ["Ga", 0.9972, 0.3335, 0.5429], ["N", 0.0, 0.5, 0.5294], ["N", 0.1667, 0.8333, 0.5294], ["N", 0.0, 0.0, 0.5294], ["N", 0.1667, 0.3333, 0.5294], ["N", 0.3333, 0.6667, 0.5294], ["N", 0.3333, 0.1667, 0.5294], ["N", 0.5, 0.5, 0.5294], ["N", 0.6667, 0.8333, 0.5294], ["N", 0.5, 0.0, 0.5294], ["N", 0.6667, 0.3333, 0.5294], ["N", 0.8333, 0.6667, 0.5294], ["N", 0.8333, 0.1667, 0.5294], ["Ga", 0.0, 0.5, 0.4876], ["Ga", 0.1667, 0.8333, 0.4876], ["Ga", 0.0, 0.0, 0.4876], ["Ga", 0.1667, 0.3333, 0.4876], ["Ga", 0.3333, 0.6667, 0.4876], ["Ga", 0.3333, 0.1667, 0.4876], ["Ga", 0.5, 0.5, 0.4876], ["Ga", 0.6667, 0.8333, 0.4876], ["Ga", 0.5, 0.0, 0.4876], ["Ga", 0.6667, 0.3333, 0.4876], ["Ga", 0.8333, 0.6667, 0.4876], ["Ga", 0.8333, 0.1667, 0.4876], ["N", 0.1667, 0.6667, 0.474], ["N", 0.3333, 1.0, 0.474], ["N", 0.1667, 0.1667, 0.474], ["N", 0.3333, 0.5, 0.474], ["N", 0.5, 0.8333, 0.474], ["N", 0.5, 0.3333, 0.474], ["N", 0.6667, 0.6667, 0.474], ["N", 0.8333, 1.0, 0.474], ["N", 0.6667, 0.1667, 0.474], ["N", 0.8333, 0.5, 0.474], ["N", 0.0, 0.8333, 0.474], ["N", 1.0, 0.3333, 0.474], ["Ga", 0.1667, 0.6667, 0.4323], ["Ga", 0.3333, 1.0, 0.4323], ["Ga", 0.1667, 0.1667, 0.4323], ["Ga", 0.3333, 0.5, 0.4323], ["Ga", 0.5, 0.8333, 0.4323], ["Ga", 0.5, 0.3333, 0.4323], ["Ga", 0.6667, 0.6667, 0.4323], ["Ga", 0.8333, 1.0, 0.4323], ["Ga", 0.6667, 0.1667, 0.4323], ["Ga", 0.8333, 0.5, 0.4323], ["Ga", 0.0, 0.8333, 0.4323], ["Ga", 1.0, 0.3333, 0.4323], ["N", 0.0, 0.5, 0.4186], ["N", 0.1667, 0.8333, 0.4186], ["N", 0.0, 0.0, 0.4186], ["N", 0.1667, 0.3333, 0.4186], ["N", 0.3333, 0.6667, 0.4186], ["N", 0.3333, 0.1667, 0.4186], ["N", 0.5, 0.5, 0.4186], ["N", 0.6667, 0.8333, 0.4186], ["N", 0.5, 0.0, 0.4186], ["N", 0.6667, 0.3333, 0.4186], ["N", 0.8333, 0.6667, 0.4186], ["N", 0.8333, 0.1667, 0.4186], ["Ga", 0.0, 0.5, 0.3769], ["Ga", 0.1667, 0.8333, 0.3769], ["Ga", 0.0, 0.0, 0.3769], ["Ga", 0.1667, 0.3333, 0.3769], ["Ga", 0.3333, 0.6667, 0.3769], ["Ga", 0.3333, 0.1667, 0.3769], ["Ga", 0.5, 0.5, 0.3769], ["Ga", 0.6667, 0.8333, 0.3769], ["Ga", 0.5, 0.0, 0.3769], ["Ga", 0.6667, 0.3333, 0.3769], ["Ga", 0.8333, 0.6667, 0.3769], ["Ga", 0.8333, 0.1667, 0.3769], ["N", 0.1667, 0.6667, 0.3632], ["N", 0.3333, 1.0, 0.3632], ["N", 0.1667, 0.1667, 0.3632], ["N", 0.3333, 0.5, 0.3632], ["N", 0.5, 0.8333, 0.3632], ["N", 0.5, 0.3333, 0.3632], ["N", 0.6667, 0.6667, 0.3632], ["N", 0.8333, 1.0, 0.3632], ["N", 0.6667, 0.1667, 0.3632], ["N", 0.8333, 0.5, 0.3632], ["N", 0.0, 0.8333, 0.3632], ["N", 1.0, 0.3333, 0.3632], ["H", 0.3333, 1.0, 0.3414], ["H", 0.1667, 0.1667, 0.3414], ["H", 0.3333, 0.5, 0.3414], ["H", 0.5, 0.8333, 0.3414], ["H", 0.6667, 0.6667, 0.3414], ["H", 0.6667, 0.1667, 0.3414], ["H", 0.8333, 0.5, 0.3414], ["H", 0.0, 0.8333, 0.3414], ["H", 1.0, 0.3333, 0.3414], ["Ga", 0.999, 0.5046, 0.0004], ["Ga", 0.1667, 0.837, 0.0017], ["Ga", 0.0002, 0.0019, 0.0004], ["Ga", 0.1634, 0.3319, 0.0018], ["Ga", 0.3323, 0.6683, 0.0017], ["Ga", 0.3309, 0.1696, 0.9994], ["Ga", 0.4993, 0.5034, 0.0009], ["Ga", 0.6695, 0.8358, 0.0001], ["Ga", 0.4964, 0.0032, 0.9997], ["Ga", 0.6657, 0.3324, 0.9998], ["Ga", 0.83, 0.6669, 0.0006], ["Ga", 0.8296, 0.1657, 0.0002], ["N", 0.1662, 0.669, 0.0146], ["N", 0.3321, 0.0037, 0.0146], ["N", 0.1659, 0.1682, 0.0145], ["N", 0.3316, 0.5007, 0.0145], ["N", 0.5007, 0.8365, 0.0127], ["N", 0.5003, 0.3362, 0.0127], ["N", 0.6645, 0.6678, 0.0146], ["N", 0.833, 0.0022, 0.0146], ["N", 0.6644, 0.1669, 0.0141], ["N", 0.8308, 0.4998, 0.0141], ["N", 0.9975, 0.8328, 0.0137], ["N", 0.9967, 0.3352, 0.013], ["Ga", 0.1665, 0.6669, 0.0558], ["Ga", 0.3337, 0.0008, 0.0555], ["Ga", 0.1668, 0.1665, 0.0556], ["Ga", 0.3334, 0.5001, 0.0558], ["Ga", 0.5008, 0.8344, 0.0549], ["Ga", 0.5002, 0.3334, 0.0549], ["Ga", 0.6665, 0.667, 0.0557], ["Ga", 0.8334, 0.0004, 0.0555], ["Ga", 0.6665, 0.1667, 0.0553], ["Ga", 0.8328, 0.4998, 0.0553], ["Ga", 0.9995, 0.8333, 0.0554], ["Ga", 0.9991, 0.3334, 0.0552], ["N", 0.0, 0.5, 0.069], ["N", 0.1667, 0.8333, 0.069], ["N", 0.0, 0.0, 0.069], ["N", 0.1667, 0.3333, 0.069], ["N", 0.3333, 0.6667, 0.069], ["N", 0.3333, 0.1667, 0.069], ["N", 0.5, 0.5, 0.069], ["N", 0.6667, 0.8333, 0.069], ["N", 0.5, 0.0, 0.069], ["N", 0.6667, 0.3333, 0.069], ["N", 0.8333, 0.6667, 0.069], ["N", 0.8333, 0.1667, 0.069], ["Ga", 0.0, 0.5, 0.1108], ["Ga", 0.1667, 0.8333, 0.1108], ["Ga", 0.0, 0.0, 0.1108], ["Ga", 0.1667, 0.3333, 0.1108], ["Ga", 0.3333, 0.6667, 0.1108], ["Ga", 0.3333, 0.1667, 0.1108], ["Ga", 0.5, 0.5, 0.1108], ["Ga", 0.6667, 0.8333, 0.1108], ["Ga", 0.5, 0.0, 0.1108], ["Ga", 0.6667, 0.3333, 0.1108], ["Ga", 0.8333, 0.6667, 0.1108], ["Ga", 0.8333, 0.1667, 0.1108], ["N", 0.1667, 0.6667, 0.1244], ["N", 0.3333, 1.0, 0.1244], ["N", 0.1667, 0.1667, 0.1244], ["N", 0.3333, 0.5, 0.1244], ["N", 0.5, 0.8333, 0.1244], ["N", 0.5, 0.3333, 0.1244], ["N", 0.6667, 0.6667, 0.1244], ["N", 0.8333, 1.0, 0.1244], ["N", 0.6667, 0.1667, 0.1244], ["N", 0.8333, 0.5, 0.1244], ["N", 0.0, 0.8333, 0.1244], ["N", 1.0, 0.3333, 0.1244], ["Ga", 0.1667, 0.6667, 0.1662], ["Ga", 0.3333, 1.0, 0.1662], ["Ga", 0.1667, 0.1667, 0.1662], ["Ga", 0.3333, 0.5, 0.1662], ["Ga", 0.5, 0.8333, 0.1662], ["Ga", 0.5, 0.3333, 0.1662], ["Ga", 0.6667, 0.6667, 0.1662], ["Ga", 0.8333, 1.0, 0.1662], ["Ga", 0.6667, 0.1667, 0.1662], ["Ga", 0.8333, 0.5, 0.1662], ["Ga", 0.0, 0.8333, 0.1662], ["Ga", 1.0, 0.3333, 0.1662], ["N", 0.0, 0.5, 0.1798], ["N", 0.1667, 0.8333, 0.1798], ["N", 0.0, 0.0, 0.1798], ["N", 0.1667, 0.3333, 0.1798], ["N", 0.3333, 0.6667, 0.1798], ["N", 0.3333, 0.1667, 0.1798], ["N", 0.5, 0.5, 0.1798], ["N", 0.6667, 0.8333, 0.1798], ["N", 0.5, 0.0, 0.1798], ["N", 0.6667, 0.3333, 0.1798], ["N", 0.8333, 0.6667, 0.1798], ["N", 0.8333, 0.1667, 0.1798], ["Ga", 0.0, 0.5, 0.2216], ["Ga", 0.1667, 0.8333, 0.2216], ["Ga", 0.0, 0.0, 0.2216], ["Ga", 0.1667, 0.3333, 0.2216], ["Ga", 0.3333, 0.6667, 0.2216], ["Ga", 0.3333, 0.1667, 0.2216], ["Ga", 0.5, 0.5, 0.2216], ["Ga", 0.6667, 0.8333, 0.2216], ["Ga", 0.5, 0.0, 0.2216], ["Ga", 0.6667, 0.3333, 0.2216], ["Ga", 0.8333, 0.6667, 0.2216], ["Ga", 0.8333, 0.1667, 0.2216], ["N", 0.1667, 0.6667, 0.2352], ["N", 0.3333, 1.0, 0.2352], ["N", 0.1667, 0.1667, 0.2352], ["N", 0.3333, 0.5, 0.2352], ["N", 0.5, 0.8333, 0.2352], ["N", 0.5, 0.3333, 0.2352], ["N", 0.6667, 0.6667, 0.2352], ["N", 0.8333, 1.0, 0.2352], ["N", 0.6667, 0.1667, 0.2352], ["N", 0.8333, 0.5, 0.2352], ["N", 0.0, 0.8333, 0.2352], ["N", 1.0, 0.3333, 0.2352], ["H", 0.3333, 1.0, 0.257], ["H", 0.1667, 0.1667, 0.257], ["H", 0.3333, 0.5, 0.257], ["H", 0.5, 0.8333, 0.257], ["H", 0.6667, 0.6667, 0.257], ["H", 0.6667, 0.1667, 0.257], ["H", 0.8333, 0.5, 0.257], ["H", 0.0, 0.8333, 0.257], ["H", 1.0, 0.3333, 0.257], ["O", 0.329, 0.4848, 0.7405], ["Nb", 0.0976, 0.0919, 0.8827], ["O", 0.6799, 0.8329, 0.6366], ["Nb", 0.6648, 0.6801, 0.6596], ["O", 0.7577, 0.1065, 0.8135], ["Hf", 0.419, 0.6107, 0.7066], ["O", 0.3244, 0.1626, 0.8154], ["O", 0.2487, 0.966, 0.7119], ["O", 0.6273, 0.0338, 0.8677], ["O", 0.1384, 0.4364, 0.8657], ["O", 0.4974, 0.5117, 0.6829], ["O", 0.2663, 0.6357, 0.6939], ["Nb", 0.9988, 0.9148, 0.7719], ["O", 0.2109, 0.8675, 0.8571], ["O", 0.5853, 0.7933, 0.6881], ["O", 0.4996, 0.6753, 0.9117], ["Nb", 0.6579, 0.1592, 0.8375], ["Nb", 0.4801, 0.3416, 0.6568], ["O", 0.784, 0.8381, 0.9083], ["O", 0.0644, 0.1851, 0.8444], ["O", 0.4876, 0.0284, 0.961], ["O", 0.4548, 0.1323, 0.7562], ["O", 0.1888, 0.8457, 0.9622], ["O", 0.1611, 0.9176, 0.7805], ["O", 0.4571, 0.2499, 0.6919], ["O", 0.7562, 0.2785, 0.7434], ["O", 0.8407, 0.6958, 0.8473], ["O", 0.7968, 0.6372, 0.962], ["Hf", 0.0299, 0.7812, 0.8744], ["O", 0.3102, 0.6499, 0.962], ["O", 0.5224, 0.5135, 0.6337], ["O", 0.4493, 0.9652, 0.8282], ["O", 0.04, 0.096, 0.7764], ["O", 0.4765, 0.1015, 0.9102], ["O", 0.2408, 0.592, 0.8212], ["Hf", 0.8022, 0.5063, 0.8315], ["O", 0.6723, 0.5916, 0.8012], ["O", 0.7615, 0.9141, 0.8457], ["O", 0.0188, 0.2849, 0.7298], ["O", 0.3633, 0.8447, 0.7809], ["O", 0.3168, 0.4122, 0.7912], ["Hf", 0.6395, 0.8608, 0.8829], ["O", 0.6844, 0.1287, 0.6925], ["O", 0.0011, 0.5415, 0.9616], ["O", 0.4871, 0.5279, 0.9609], ["O", 0.3562, 0.4202, 0.8485], ["O", 0.6857, 0.3258, 0.9601], ["Nb", 0.3129, 0.4857, 0.9411], ["O", 0.823, 0.4635, 0.7929], ["Hf", 0.5032, 0.5509, 0.7713], ["Nb", 0.6979, 0.7266, 0.8292], ["Hf", 0.9228, 0.0835, 0.8145], ["O", 0.9032, 0.8362, 0.7387], ["O", 0.8328, 0.0054, 0.6944], ["Nb", 0.7499, 0.8523, 0.7188], ["O", 0.3218, 0.1654, 0.9609], ["O", 0.5728, 0.6624, 0.8599], ["O", 0.559, 0.424, 0.755], ["Hf", 0.3054, 0.0181, 0.9364], ["O", 0.1823, 0.8187, 0.639], ["O", 0.4937, 0.1607, 0.8588], ["O", 0.7718, 0.7195, 0.6919], ["O", 0.2929, 0.1958, 0.8782], ["Hf", 0.1851, 0.3931, 0.8241], ["O", 0.0345, 0.2905, 0.7956], ["O", 0.8739, 0.8742, 0.8025], ["O", 0.8326, 0.136, 0.6374], ["O", 0.3386, 0.6552, 0.6354], ["O", 0.2271, 0.19, 0.7373], ["Hf", 0.3709, 0.0211, 0.7923], ["O", 0.9954, 0.0106, 0.9623], ["Hf", 0.815, 0.1606, 0.7238], ["O", 0.3251, 0.22, 0.636], ["O", 0.9887, 0.1332, 0.9063], ["Hf", 0.982, 0.4497, 0.8828], ["Hf", 0.8526, 0.0078, 0.9382], ["O", 0.1288, 0.9616, 0.9071], ["Hf", 0.8209, 0.4958, 0.9367], ["O", 0.5795, 0.1997, 0.8036], ["Hf", 0.1748, 0.6838, 0.9375], ["Hf", 0.4037, 0.7709, 0.8145], ["Hf", 0.6611, 0.6683, 0.9338], ["Hf", 0.6776, 0.0069, 0.6617], ["O", 0.3312, 0.4092, 0.9078], ["O", 0.699, 0.8319, 0.9616], ["O", 0.7559, 0.9837, 0.7463], ["Nb", 0.4149, 0.2744, 0.846], ["O", 0.5244, 0.9905, 0.6382], ["O", 0.0056, 0.94, 0.8596], ["O", 0.9876, 0.5896, 0.8555], ["O", 0.8049, 0.1405, 0.9609], ["O", 0.2925, 0.8422, 0.9112], ["O", 0.1774, 0.347, 0.9622], ["Hf", 0.3999, 0.9522, 0.8748], ["Hf", 0.3555, 0.5581, 0.8784], ["O", 0.2028, 0.5452, 0.9132], ["O", 0.4248, 0.7753, 0.8665], ["Hf", 0.6604, 0.3313, 0.7693], ["O", 0.7062, 0.542, 0.9121], ["O", 0.6727, 0.9949, 0.9167], ["Nb", 0.3497, 0.1351, 0.7234], ["O", 0.5471, 0.7243, 0.8021], ["O", 0.604, 0.413, 0.8432], ["O", 0.5753, 0.6984, 0.7389], ["O", 0.0028, 0.6252, 0.9087], ["O", 0.812, 0.333, 0.8518], ["Hf", 0.159, 0.3066, 0.7569], ["O", 0.0311, 0.5069, 0.6389], ["Hf", 0.1942, 0.6633, 0.6567], ["O", 0.6203, 0.3295, 0.6385], ["O", 0.8248, 0.3362, 0.9122], ["O", 0.7999, 0.6686, 0.6378], ["Hf", 0.6507, 0.1493, 0.9341]]}, "structure_after_r2scan": {"lattice_angstrom": [[9.567, 5.524, 0.0], [-9.567, 5.524, 0.0], [0.0, 0.0, 46.885]], "sites_fractional": [["Ga", 0.0043, 0.5026, 0.6011], ["Ga", 0.1723, 0.8322, 0.6014], ["Ga", 0.9961, 0.9966, 0.5923], ["Ga", 0.1664, 0.3352, 0.5925], ["Ga", 0.3361, 0.6684, 0.5977], ["Ga", 0.3355, 0.1694, 0.5982], ["Ga", 0.5051, 0.5017, 0.5951], ["Ga", 0.6661, 0.8312, 0.5973], ["Ga", 0.5032, 0.9987, 0.6011], ["Ga", 0.6654, 0.3327, 0.5995], ["Ga", 0.8312, 0.6652, 0.5993], ["Ga", 0.8326, 0.1648, 0.6003], ["N", 0.1677, 0.6667, 0.5842], ["N", 0.336, 0.0025, 0.5864], ["N", 0.165, 0.1654, 0.5847], ["N", 0.3348, 0.4984, 0.5838], ["N", 0.5021, 0.8339, 0.584], ["N", 0.5006, 0.3321, 0.5834], ["N", 0.67, 0.6688, 0.5828], ["N", 0.8324, 0.9991, 0.5836], ["N", 0.6686, 0.1686, 0.5857], ["N", 0.8349, 0.4994, 0.5865], ["N", 0.0031, 0.8323, 0.586], ["N", 0.9984, 0.3325, 0.5853], ["Ga", 0.1664, 0.6665, 0.5435], ["Ga", 0.3342, 0.9994, 0.5443], ["Ga", 0.1678, 0.1666, 0.5418], ["Ga", 0.3348, 0.5018, 0.5421], ["Ga", 0.5002, 0.8341, 0.5432], ["Ga", 0.501, 0.3329, 0.5426], ["Ga", 0.6679, 0.6678, 0.5423], ["Ga", 0.8314, 1.0, 0.5423], ["Ga", 0.6661, 0.1667, 0.5441], ["Ga", 0.8334, 0.4994, 0.5443], ["Ga", 0.0007, 0.8308, 0.5433], ["Ga", 0.9975, 0.3336, 0.5431], ["N", 0.0, 0.5, 0.5294], ["N", 0.1667, 0.8333, 0.5294], ["N", 0.0, 0.0, 0.5294], ["N", 0.1667, 0.3333, 0.5294], ["N", 0.3333, 0.6667, 0.5294], ["N", 0.3333, 0.1667, 0.5294], ["N", 0.5, 0.5, 0.5294], ["N", 0.6667, 0.8333, 0.5294], ["N", 0.5, 0.0, 0.5294], ["N", 0.6667, 0.3333, 0.5294], ["N", 0.8333, 0.6667, 0.5294], ["N", 0.8333, 0.1667, 0.5294], ["Ga", 0.0, 0.5, 0.4876], ["Ga", 0.1667, 0.8333, 0.4876], ["Ga", 0.0, 0.0, 0.4876], ["Ga", 0.1667, 0.3333, 0.4876], ["Ga", 0.3333, 0.6667, 0.4876], ["Ga", 0.3333, 0.1667, 0.4876], ["Ga", 0.5, 0.5, 0.4876], ["Ga", 0.6667, 0.8333, 0.4876], ["Ga", 0.5, 0.0, 0.4876], ["Ga", 0.6667, 0.3333, 0.4876], ["Ga", 0.8333, 0.6667, 0.4876], ["Ga", 0.8333, 0.1667, 0.4876], ["N", 0.1667, 0.6667, 0.474], ["N", 0.3333, 1.0, 0.474], ["N", 0.1667, 0.1667, 0.474], ["N", 0.3333, 0.5, 0.474], ["N", 0.5, 0.8333, 0.474], ["N", 0.5, 0.3333, 0.474], ["N", 0.6667, 0.6667, 0.474], ["N", 0.8333, 1.0, 0.474], ["N", 0.6667, 0.1667, 0.474], ["N", 0.8333, 0.5, 0.474], ["N", 0.0, 0.8333, 0.474], ["N", 1.0, 0.3333, 0.474], ["Ga", 0.1667, 0.6667, 0.4323], ["Ga", 0.3333, 1.0, 0.4323], ["Ga", 0.1667, 0.1667, 0.4323], ["Ga", 0.3333, 0.5, 0.4323], ["Ga", 0.5, 0.8333, 0.4323], ["Ga", 0.5, 0.3333, 0.4323], ["Ga", 0.6667, 0.6667, 0.4323], ["Ga", 0.8333, 1.0, 0.4323], ["Ga", 0.6667, 0.1667, 0.4323], ["Ga", 0.8333, 0.5, 0.4323], ["Ga", 0.0, 0.8333, 0.4323], ["Ga", 1.0, 0.3333, 0.4323], ["N", 0.0, 0.5, 0.4186], ["N", 0.1667, 0.8333, 0.4186], ["N", 0.0, 0.0, 0.4186], ["N", 0.1667, 0.3333, 0.4186], ["N", 0.3333, 0.6667, 0.4186], ["N", 0.3333, 0.1667, 0.4186], ["N", 0.5, 0.5, 0.4186], ["N", 0.6667, 0.8333, 0.4186], ["N", 0.5, 0.0, 0.4186], ["N", 0.6667, 0.3333, 0.4186], ["N", 0.8333, 0.6667, 0.4186], ["N", 0.8333, 0.1667, 0.4186], ["Ga", 0.0, 0.5, 0.3769], ["Ga", 0.1667, 0.8333, 0.3769], ["Ga", 0.0, 0.0, 0.3769], ["Ga", 0.1667, 0.3333, 0.3769], ["Ga", 0.3333, 0.6667, 0.3769], ["Ga", 0.3333, 0.1667, 0.3769], ["Ga", 0.5, 0.5, 0.3769], ["Ga", 0.6667, 0.8333, 0.3769], ["Ga", 0.5, 0.0, 0.3769], ["Ga", 0.6667, 0.3333, 0.3769], ["Ga", 0.8333, 0.6667, 0.3769], ["Ga", 0.8333, 0.1667, 0.3769], ["N", 0.1667, 0.6667, 0.3632], ["N", 0.3333, 1.0, 0.3632], ["N", 0.1667, 0.1667, 0.3632], ["N", 0.3333, 0.5, 0.3632], ["N", 0.5, 0.8333, 0.3632], ["N", 0.5, 0.3333, 0.3632], ["N", 0.6667, 0.6667, 0.3632], ["N", 0.8333, 1.0, 0.3632], ["N", 0.6667, 0.1667, 0.3632], ["N", 0.8333, 0.5, 0.3632], ["N", 0.0, 0.8333, 0.3632], ["N", 1.0, 0.3333, 0.3632], ["H", 0.3333, 1.0, 0.3414], ["H", 0.1667, 0.1667, 0.3414], ["H", 0.3333, 0.5, 0.3414], ["H", 0.5, 0.8333, 0.3414], ["H", 0.6667, 0.6667, 0.3414], ["H", 0.6667, 0.1667, 0.3414], ["H", 0.8333, 0.5, 0.3414], ["H", 0.0, 0.8333, 0.3414], ["H", 1.0, 0.3333, 0.3414], ["Ga", 0.9993, 0.5028, 0.0002], ["Ga", 0.1669, 0.8346, 0.0013], ["Ga", 0.0004, 0.0007, 0.0002], ["Ga", 0.164, 0.3305, 0.0017], ["Ga", 0.3327, 0.6663, 0.0016], ["Ga", 0.3305, 0.1671, 0.9993], ["Ga", 0.5002, 0.5022, 0.0011], ["Ga", 0.6703, 0.8342, 0.9999], ["Ga", 0.4963, 0.0016, 0.9995], ["Ga", 0.666, 0.3308, 0.9994], ["Ga", 0.8304, 0.6649, 0.0004], ["Ga", 0.8293, 0.1638, 0.9998], ["N", 0.1664, 0.6671, 0.0144], ["N", 0.3319, 0.0015, 0.0144], ["N", 0.1662, 0.1668, 0.0145], ["N", 0.3323, 0.4991, 0.0145], ["N", 0.5013, 0.8351, 0.0125], ["N", 0.5004, 0.3343, 0.0126], ["N", 0.6656, 0.6666, 0.0145], ["N", 0.8333, 0.0011, 0.0144], ["N", 0.6645, 0.1656, 0.0138], ["N", 0.8312, 0.498, 0.0139], ["N", 0.9981, 0.8314, 0.0134], ["N", 0.997, 0.3335, 0.0127], ["Ga", 0.1664, 0.6667, 0.0557], ["Ga", 0.3335, 0.0005, 0.0554], ["Ga", 0.1668, 0.1663, 0.0555], ["Ga", 0.3334, 0.4999, 0.0558], ["Ga", 0.5009, 0.8343, 0.0548], ["Ga", 0.5002, 0.3331, 0.0548], ["Ga", 0.6668, 0.667, 0.0556], ["Ga", 0.8334, 0.0003, 0.0554], ["Ga", 0.6664, 0.1665, 0.0551], ["Ga", 0.8328, 0.4996, 0.0552], ["Ga", 0.9996, 0.8331, 0.0551], ["Ga", 0.9991, 0.3332, 0.055], ["N", 0.0, 0.5, 0.069], ["N", 0.1667, 0.8333, 0.069], ["N", 0.0, 0.0, 0.069], ["N", 0.1667, 0.3333, 0.069], ["N", 0.3333, 0.6667, 0.069], ["N", 0.3333, 0.1667, 0.069], ["N", 0.5, 0.5, 0.069], ["N", 0.6667, 0.8333, 0.069], ["N", 0.5, 0.0, 0.069], ["N", 0.6667, 0.3333, 0.069], ["N", 0.8333, 0.6667, 0.069], ["N", 0.8333, 0.1667, 0.069], ["Ga", 0.0, 0.5, 0.1108], ["Ga", 0.1667, 0.8333, 0.1108], ["Ga", 0.0, 0.0, 0.1108], ["Ga", 0.1667, 0.3333, 0.1108], ["Ga", 0.3333, 0.6667, 0.1108], ["Ga", 0.3333, 0.1667, 0.1108], ["Ga", 0.5, 0.5, 0.1108], ["Ga", 0.6667, 0.8333, 0.1108], ["Ga", 0.5, 0.0, 0.1108], ["Ga", 0.6667, 0.3333, 0.1108], ["Ga", 0.8333, 0.6667, 0.1108], ["Ga", 0.8333, 0.1667, 0.1108], ["N", 0.1667, 0.6667, 0.1244], ["N", 0.3333, 1.0, 0.1244], ["N", 0.1667, 0.1667, 0.1244], ["N", 0.3333, 0.5, 0.1244], ["N", 0.5, 0.8333, 0.1244], ["N", 0.5, 0.3333, 0.1244], ["N", 0.6667, 0.6667, 0.1244], ["N", 0.8333, 1.0, 0.1244], ["N", 0.6667, 0.1667, 0.1244], ["N", 0.8333, 0.5, 0.1244], ["N", 0.0, 0.8333, 0.1244], ["N", 1.0, 0.3333, 0.1244], ["Ga", 0.1667, 0.6667, 0.1662], ["Ga", 0.3333, 1.0, 0.1662], ["Ga", 0.1667, 0.1667, 0.1662], ["Ga", 0.3333, 0.5, 0.1662], ["Ga", 0.5, 0.8333, 0.1662], ["Ga", 0.5, 0.3333, 0.1662], ["Ga", 0.6667, 0.6667, 0.1662], ["Ga", 0.8333, 1.0, 0.1662], ["Ga", 0.6667, 0.1667, 0.1662], ["Ga", 0.8333, 0.5, 0.1662], ["Ga", 0.0, 0.8333, 0.1662], ["Ga", 1.0, 0.3333, 0.1662], ["N", 0.0, 0.5, 0.1798], ["N", 0.1667, 0.8333, 0.1798], ["N", 0.0, 0.0, 0.1798], ["N", 0.1667, 0.3333, 0.1798], ["N", 0.3333, 0.6667, 0.1798], ["N", 0.3333, 0.1667, 0.1798], ["N", 0.5, 0.5, 0.1798], ["N", 0.6667, 0.8333, 0.1798], ["N", 0.5, 0.0, 0.1798], ["N", 0.6667, 0.3333, 0.1798], ["N", 0.8333, 0.6667, 0.1798], ["N", 0.8333, 0.1667, 0.1798], ["Ga", 0.0, 0.5, 0.2216], ["Ga", 0.1667, 0.8333, 0.2216], ["Ga", 0.0, 0.0, 0.2216], ["Ga", 0.1667, 0.3333, 0.2216], ["Ga", 0.3333, 0.6667, 0.2216], ["Ga", 0.3333, 0.1667, 0.2216], ["Ga", 0.5, 0.5, 0.2216], ["Ga", 0.6667, 0.8333, 0.2216], ["Ga", 0.5, 0.0, 0.2216], ["Ga", 0.6667, 0.3333, 0.2216], ["Ga", 0.8333, 0.6667, 0.2216], ["Ga", 0.8333, 0.1667, 0.2216], ["N", 0.1667, 0.6667, 0.2352], ["N", 0.3333, 1.0, 0.2352], ["N", 0.1667, 0.1667, 0.2352], ["N", 0.3333, 0.5, 0.2352], ["N", 0.5, 0.8333, 0.2352], ["N", 0.5, 0.3333, 0.2352], ["N", 0.6667, 0.6667, 0.2352], ["N", 0.8333, 1.0, 0.2352], ["N", 0.6667, 0.1667, 0.2352], ["N", 0.8333, 0.5, 0.2352], ["N", 0.0, 0.8333, 0.2352], ["N", 1.0, 0.3333, 0.2352], ["H", 0.3333, 1.0, 0.257], ["H", 0.1667, 0.1667, 0.257], ["H", 0.3333, 0.5, 0.257], ["H", 0.5, 0.8333, 0.257], ["H", 0.6667, 0.6667, 0.257], ["H", 0.6667, 0.1667, 0.257], ["H", 0.8333, 0.5, 0.257], ["H", 0.0, 0.8333, 0.257], ["H", 1.0, 0.3333, 0.257], ["O", 0.3337, 0.4703, 0.7401], ["Nb", 0.0928, 0.0795, 0.8826], ["O", 0.682, 0.8281, 0.6364], ["Nb", 0.6658, 0.6734, 0.6598], ["O", 0.7616, 0.1007, 0.8143], ["Hf", 0.4205, 0.6011, 0.7072], ["O", 0.32, 0.1477, 0.8145], ["O", 0.2488, 0.9476, 0.7098], ["O", 0.621, 0.022, 0.8671], ["O", 0.1345, 0.4353, 0.8649], ["O", 0.4953, 0.5002, 0.6829], ["O", 0.2703, 0.6295, 0.6942], ["Nb", 0.9974, 0.8972, 0.7725], ["O", 0.2038, 0.8534, 0.8569], ["O", 0.5889, 0.7815, 0.6875], ["O", 0.5046, 0.6722, 0.9113], ["Nb", 0.6517, 0.1463, 0.8369], ["Nb", 0.4825, 0.3366, 0.6574], ["O", 0.7849, 0.8357, 0.908], ["O", 0.0604, 0.1768, 0.8444], ["O", 0.486, 0.0234, 0.9608], ["O", 0.453, 0.1138, 0.7546], ["O", 0.1886, 0.8367, 0.9619], ["O", 0.1568, 0.8954, 0.7815], ["O", 0.4595, 0.2352, 0.6906], ["O", 0.7607, 0.2596, 0.7437], ["O", 0.8303, 0.6837, 0.848], ["O", 0.7996, 0.6328, 0.9618], ["Hf", 0.0223, 0.7691, 0.8738], ["O", 0.3115, 0.6442, 0.9622], ["O", 0.5261, 0.5116, 0.6337], ["O", 0.4436, 0.9528, 0.8277], ["O", 0.0496, 0.0813, 0.7766], ["O", 0.4722, 0.0936, 0.9097], ["O", 0.2341, 0.5808, 0.818], ["Hf", 0.7933, 0.4987, 0.8294], ["O", 0.6785, 0.5848, 0.8009], ["O", 0.7574, 0.9036, 0.8456], ["O", 0.0276, 0.2707, 0.729], ["O", 0.3695, 0.834, 0.78], ["O", 0.3182, 0.3986, 0.7911], ["Hf", 0.6355, 0.8518, 0.8834], ["O", 0.692, 0.1209, 0.6924], ["O", 0.0015, 0.5348, 0.961], ["O", 0.4921, 0.5261, 0.9611], ["O", 0.3483, 0.4079, 0.8484], ["O", 0.685, 0.3221, 0.9598], ["Nb", 0.3172, 0.4801, 0.9412], ["O", 0.8191, 0.4472, 0.7918], ["Hf", 0.505, 0.5367, 0.7715], ["Nb", 0.6932, 0.7183, 0.8294], ["Hf", 0.9244, 0.0727, 0.8142], ["O", 0.9059, 0.824, 0.7383], ["O", 0.8354, 0.9893, 0.6937], ["Nb", 0.7539, 0.8391, 0.7192], ["O", 0.3201, 0.1571, 0.9608], ["O", 0.567, 0.6515, 0.8597], ["O", 0.5605, 0.4099, 0.7553], ["Hf", 0.3029, 0.01, 0.9363], ["O", 0.1854, 0.817, 0.6391], ["O", 0.4871, 0.1486, 0.858], ["O", 0.7696, 0.7011, 0.6919], ["O", 0.2867, 0.1832, 0.8779], ["Hf", 0.1824, 0.3847, 0.8236], ["O", 0.0357, 0.2741, 0.7945], ["O", 0.8706, 0.8623, 0.8024], ["O", 0.8382, 0.1316, 0.6372], ["O", 0.3374, 0.6535, 0.6356], ["O", 0.2298, 0.1729, 0.7358], ["Hf", 0.3687, 0.0058, 0.7914], ["O", 0.9952, 0.0084, 0.9621], ["Hf", 0.8241, 0.1489, 0.7234], ["O", 0.3276, 0.2198, 0.6359], ["O", 0.9872, 0.1279, 0.9058], ["Hf", 0.9684, 0.4374, 0.8802], ["Hf", 0.8525, 0.0059, 0.938], ["O", 0.1204, 0.9479, 0.9069], ["Hf", 0.8227, 0.4902, 0.9362], ["O", 0.5752, 0.1821, 0.8022], ["Hf", 0.1763, 0.6748, 0.937], ["Hf", 0.4012, 0.7582, 0.8144], ["Hf", 0.6652, 0.6651, 0.9337], ["Hf", 0.683, 0.0004, 0.6616], ["O", 0.34, 0.4047, 0.9081], ["O", 0.7012, 0.8289, 0.9615], ["O", 0.7643, 0.9727, 0.7464], ["Nb", 0.4072, 0.2606, 0.8451], ["O", 0.5299, 0.9879, 0.6383], ["O", 0.003, 0.9296, 0.8586], ["O", 0.9789, 0.5805, 0.8535], ["O", 0.8029, 0.1369, 0.9606], ["O", 0.2906, 0.8346, 0.911], ["O", 0.1795, 0.3417, 0.9621], ["Hf", 0.3929, 0.9408, 0.8742], ["Hf", 0.3531, 0.5478, 0.8788], ["O", 0.2169, 0.5436, 0.9135], ["O", 0.4182, 0.7632, 0.8659], ["Hf", 0.6602, 0.3129, 0.7684], ["O", 0.7132, 0.5424, 0.9113], ["O", 0.671, 0.9902, 0.9163], ["Nb", 0.3503, 0.1162, 0.7217], ["O", 0.5426, 0.7088, 0.8017], ["O", 0.5952, 0.3984, 0.8412], ["O", 0.5792, 0.6874, 0.7387], ["O", 0.0034, 0.6119, 0.9073], ["O", 0.8016, 0.3244, 0.8508], ["Hf", 0.1655, 0.2902, 0.7567], ["O", 0.0339, 0.5057, 0.6389], ["Hf", 0.1946, 0.6611, 0.6577], ["O", 0.6241, 0.329, 0.6383], ["O", 0.8175, 0.3275, 0.9113], ["O", 0.8053, 0.6699, 0.6374], ["Hf", 0.6475, 0.1441, 0.9334]]}, "definitions": "The barrier for holes is the channel's valence edge less the insulator's, and that for electrons is the insulator's conduction edge less the channel's. By our own rule, the glass's valence edge passes over one filled level for every 20 anions, which in oxides usually puts it 0.2 to 0.7 eV under the highest, and with nitrogen can put it further. Its conduction edge passes over up to as many empty levels that are spread over fewer than ten atoms.", "run_times": ["r²SCAN and HSE06 on the channel's crystal (4 atoms): 11 s on 16 vCPUs (Intel Xeon).", "melt, quench and vibrations of the glass with PET-MAD, 6 runs (104 atoms): 2,087 to 2,902 s each on 4 vCPUs (AMD EPYC).", "r²SCAN relaxation of the glass in the DFT code, 6 runs (104 atoms): 132 to 905 s each on 16 vCPUs (AMD EPYC, Intel Xeon).", "levels of the glass in the DFT code, once with HSE06 and twice with dielectric-dependent PBE0, 6 runs (104 atoms): 396 to 592 s each on 16 vCPUs (AMD EPYC, Intel Xeon).", "melt and quench of the insulator on the channel with PET-MAD, 10 runs (281 atoms): 957 to 2,094 s each on 16 vCPUs (AMD EPYC).", "r²SCAN relaxation of the stack in the DFT code, 10 runs (371 atoms): 484 to 1,614 s each on 16 vCPUs (Intel Xeon)."]}